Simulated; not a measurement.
{"formula": "SiC", "space_group": "F-43m", "property": "the optical frequencies, with the atoms that move in each", "method": {"name": "lattice dynamics at Γ, starting from the crystal as relaxed in r²SCAN+D3", "program": "our DFT code", "run_in": "r²SCAN+D3", "as_run": ["Our DFT code calculated the vibrations at Γ by perturbation theory in r²SCAN+D3, for the relaxed crystal."], "in_general": "The harmonic frequencies at the zone centre of the primitive cell are calculated in the ground state's own method and magnetic order, for a metal or an insulator. They leave out the longitudinal shift, anharmonicity and the rest of the zone, so they can't show that a crystal is stable. Against 15 or more crystals' measurements, r²SCAN's and HSE06's highest frequency was typically 2 or 3% off, more if soft. Our DFT code gives the force constants, or VASP the forces on displaced atoms, from which our own scripts take them. The scripts impose the crystal's symmetry and the acoustic sum rule, and find the modes."}, "notes": ["Our DFT code calculated the vibrations at Γ by perturbation theory in r²SCAN+D3, for the relaxed crystal."], "structure": {"cell": {"a": 4.342}, "sites": [["Si", "4a", 0, 0, 0], ["C", "4c", 0.25, 0.25, 0.25]], "relaxed_in": "r²SCAN+D3", "starting_structure": "a measured one from the Crystallography Open Database"}, "values": {"lowest_optical_vibration_at_Γ_in_cm⁻¹": 807, "highest_vibration_at_Γ_without_the_longitudinal_shift_in_cm⁻¹": 807}, "notes_on_the_results": {"notes": ["Optical vibrations at Γ in cm⁻¹: 807 (×3). Its kinetic energy is 70% C and 30% Si. In a polar crystal these are the transverse frequencies.", "Each element's frequency in cm⁻¹, if one of its atoms moved in every primitive cell, all in step, with the other atoms held, as a root mean square over sites and directions: Si 442 and C 676. That leaves out the forces between an atom and its own copies, the nearest 3.1 Å away, so an atom that moved alone could be far faster. The root mean square of all the frequencies at Γ, with the three acoustic ones as zero, is 571 cm⁻¹."]}, "run_times": {"this_calculation": ["Our DFT code, r²SCAN+D3 DFPT Γ-point phonons with their ground state (2 atoms, 432 k-points): 2 s on 4 vCPUs (Intel Xeon)."]}}